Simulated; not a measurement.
{"formula": "Ge4Te3S", "space_group": "P2/c", "property": "surface energy and band edges", "of": {"face": "(0 0 1)", "termination": "Ge, with Ge at 0.11 Å and Te3S at 1.62 Å beneath it as cut"}, "method": {"name": "r²SCAN+rVV10 on a slab, with HSE06 for the band edges that are marked so", "program": "dft", "known_error": "In our tests on ten faces, ionisation energies were on average 0.4 eV off in HSE06 and 0.8 in r²SCAN, and up to 1.1 and 1.7 too low (MgO), and seven faces' affinities 0.3 and 0.4 eV off on average, and up to 0.9 and 1.2; the surface energy is untested."}, "notes": ["The cut parts a slightly buckled plane of atoms, and a face that ends in the whole plane can have very different values.", "The slab is bare and stoichiometric. A learned potential (PET-OMat) chose its cut and starting positions, from which r²SCAN+rVV10 relaxed it, with its middle held. A reconstruction may have been missed.", "The values leave out spin–orbit coupling."], "caution": "Some of these results are doubtful; see the notes after them.", "values": {"surface_energy_J_per_m2": 0.37, "ionisation_energy_eV": 4.33, "electron_affinity_eV": 3.93, "ionisation_energy_hse06_eV": 4.36, "electron_affinity_hse06_eV": 3.69, "gap_at_face_eV": 0.4, "tensile_surface_stress_averaged_over_directions_N_per_m": 0.3, "outer_atoms_move_out_from_slab_middle_A": {"Ge": -0.32}}, "structure": {"cell": {"a": 7.114, "b": 8.612, "c": 7.163, "beta": 110.44}, "sites": [["Ge", "4g", 0.2469, 0.1478, 0.4915], ["Ge", "4g", 0.2774, 0.3375, 0.0244], ["Te", "2e", 0, 0.3674, 0.25], ["Te", "2e", 0, 0.8782, 0.25], ["Te", "2f", 0.5, 0.622, 0.25], ["S", "2f", 0.5, 0.1541, 0.25]], "relaxed_in": "r²SCAN+rVV10", "starting_structure": "a calculated one from the Alexandria database", "slab": {"atoms": 48, "thickness_A": 20.1, "surface_cell": {"a": 7.11, "b": 8.61, "gamma": 90.0}}}, "ground_state": {"method": "r²SCAN+rVV10", "program": "dft", "energy_above_hull_meV_per_atom": 79, "magnetic_order": "none"}, "notes_on_the_results": {"notes": ["Relaxed in a learned potential, the crystal itself gains a little by distorting, which may have lowered this surface energy by up to 0.04 J/m².", "The cut breaks 13.1 Ge–Te (2.88 to 2.97 Å) bonds per nm², besides 3.3 Ge–Te (3.39 Å) contacts, for the two new faces together.", "The remaining notes are on the crystal's structure and ground state.", "In r²SCAN+rVV10, a gap as narrow as this crystal's is often half the real one, or less."]}, "run_times": {"this_property": ["The learned potential PET-OMat, first guess at the structure, which DFT may not use (16 atoms): 7 s on 4 vCPUs (Intel Xeon).", "The learned potential PET-OMat, screening and relaxations of candidate slabs, 3 runs (at most 128 atoms): from 54 s (1 face) to 6.3 min (15 faces) on 16 vCPUs (AMD EPYC), summing to 8.7 min.", "r²SCAN+rVV10 relaxation in a fixed cell (32 atoms, 9 k-points, cell with vacuum, 5 steps): 4 s on one H100 GPU.", "r²SCAN+rVV10 relaxation in a fixed cell (32 atoms, 16 k-points, cell with vacuum, 5 steps): 90 s on 4 vCPUs (Intel Xeon 6975P-C).", "r²SCAN+rVV10 single point, 4 runs: from 37 s (16 atoms, 4×4×4 k-mesh) to 2.9 min (32 atoms, 16 k-points, cell with vacuum) on 4 vCPUs, summing to 5.6 min.", "r²SCAN+rVV10 relaxation in a fixed cell, 6 runs (cell with vacuum): from 29 s (32 atoms, 12 k-points, 5 steps) to 69 s (48 atoms, 12 k-points, 5 steps) on 16 vCPUs (AMD EPYC), summing to 4.7 min.", "r²SCAN+rVV10 single point, 11 runs: from 9 s (32 atoms, 9 k-points, cell with vacuum) to 63 s (48 atoms, 16 k-points, cell with vacuum) on 16 vCPUs (AMD EPYC), summing to 4.6 min.", "r²SCAN+rVV10 single point with band energies, 4 runs (48 atoms, 16 k-points, bands at 20 k-points, cell with vacuum): 56 to 91 s each on 16 vCPUs (AMD EPYC), summing to 4.6 min.", "r²SCAN+rVV10 single point with band energies, 2 runs (16 atoms, bands at 1 k-point): 23 s (40 k-points) and 25 s (48 k-points) on 4 vCPUs (AMD EPYC).", "HSE06 single point with band energies (16 atoms, 40 k-points, bands at 9 k-points): 76 s on 32 vCPUs (Intel Xeon).", "HSE06 single point, 4 runs (32 atoms, cell with vacuum): from 53 s (9 k-points) to 1.9 min (6 k-points) on 16 vCPUs (AMD EPYC), summing to 5.4 min.", "Together these used 8.7 vCPU-hours and 4 s of an H100.", "These runs were for 4 cuts of its faces together."]}}